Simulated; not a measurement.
{"formula": "LaPd2B2C", "space_group": "I4/mmm", "property": "optical response and colour of a metal", "method": {"name": "r²SCAN", "program": "dft", "known_error": "In our tests on 21 metals, its reflectance near 633 nm missed the measured one by 4 percentage points in the median, but by 19 to 28 in copper, TiN and AuAl₂, and in an earlier test by 38 in VN."}, "notes": ["The spectrum is that of independent particles, without local fields or spin–orbit coupling. The free electrons' damping isn't calculated, but taken as 0.1 eV. The transitions between bands are smeared by 0.1 eV, and their lifetimes, which would smooth peaks and dips, are left out.", "r²SCAN misplaces the f levels of La, so the transitions from or to them are unreliable.", "The lowest plasmon is taken as the first energy at which ε₁ rises through zero with an ε₂ under 2, or under 5 if that zero is sharp. The strongest peak of energy loss can lie far higher. Over 8 eV ε₁ often grazes zero, so the plasmon can be many eV wide, and another zero could have counted. Its energy hasn't been tested against measurement."], "values": {"unscreened_plasma_energy_of_free_electrons_eV": 4.81, "least_unscreened_plasma_energy_over_polarisations_eV": 4.25, "polarisation_of_plasmon_and_onset": "across c", "lowest_plasmon_eV": 12.22, "interband_onset_eV": null, "reflectance_percent": {"450 nm": 39, "550 nm": 40, "633 nm": 35, "650 nm": 34}, "permittivity_at_633_nm": {"ε1": 8.4, "ε2": 11}, "dip_in_reflectance": {"wavelength_nm": 690, "reflectance_percent": 33}, "interband_ε2": {"0.5 eV": 28, "0.75 eV": 19, "1 eV": 8.1, "1.25 eV": 5.7, "1.5 eV": 5.8, "2 eV": 12, "3 eV": 12, "5 eV": 6.9}, "colour_CIELAB": {"L*": 69, "a*": -3, "b*": 0, "C*": 3}, "sunlight_absorbed_by_an_opaque_piece_percent": 49, "daylight_through_a_10_nm_film_percent": 39, "width_of_hyperbolic_range_eV": 0.19, "absorption_of_a_small_sphere_in_water_um2_per_um3": {"400 to 700 nm": 15, "700 to 1350 nm": 13}, "mean_interband_ε2_from_800_to_2500_nm": 12}, "structure": {"cell": {"a": 3.963, "c": 10.277}, "sites": [["La", "2a", 0, 0, 0], ["Pd", "4d", 0, 0.5, 0.25], ["B", "4e", 0, 0, 0.3564], ["C", "2b", 0, 0, 0.5]], "relaxed_in": "r²SCAN", "starting_structure": "a calculated one from the Materials Project"}, "ground_state": {"method": "r²SCAN", "program": "dft", "energy_above_hull_meV_per_atom": 29, "magnetic_order": "none"}, "notes_on_the_results": {"notes": ["A reflectance is a flat surface's at normal incidence, and the colour is that of its mirror reflection in daylight. They and ε are means over polarisations. The film is free-standing, and the sunlight is AM1.5G. The sphere is far smaller than the wavelength, and a value for a range is a mean over photon energy. The dip is the lowest clear local minimum from 390 to 750 nm, and its place is only rough.", "The crystal is so anisotropic that the film is calculated from the whole tensor of ε, and not from its mean. The film's value is the daylight that passes through flat grains which are much wider than the wavelength, averaged over all their orientations, for unpolarised light that falls face on. A single crystal 10 nm thick would pass 32 to 49%, depending on its orientation. A film whose grains are far smaller than its thickness would pass 35%, by Bruggeman's effective medium. We haven't tested either model of the grains against a measured film, and grains of a size between them can give a value outside both.", "The free electrons' plasma energy is 4.81 eV (5.1 across c and 4.2 along c). The plasmon is given for light polarised across c, where the crystal conducts best. That polarisation's ε₁ first rises through zero at 1.70 eV, but with an ε₂ of 4.6 that is too damped to count as a plasmon. With such a loss a zero counts only if its width is under a fifth of its energy, and this one's width is 0.48 eV. The lowest zero that is sharp, or has little loss, is the plasmon at 12.22 eV.", "Up to 8 eV, the mean ε₂ of the transitions between bands has a local peak of 15 at 2.3 eV. For light polarised across c, the ε₂ of the transitions between bands is already over 1 at 0.3 eV, the lowest energy that is looked at, so no onset is given. A clear window, in which it stays under 1 just above the plasmon, is looked for only where the plasmon lies under 5 eV.", "At 633 nm, by axis, ε is 3.6 + 6.3i across c and 18 + 21i along c. Depending on the polarisation, it reflects 28% across c and 50% along c, a contrast of 22 points.", "Between 0.5 and 5 eV, a small sphere of it in water absorbs with its most prominent peak at 1.56 eV, where its cross-section for each volume is 26 μm² per μm³ and ε is −3.0 + 4.5i for the polarisation that absorbs most. By 5 eV that cross-section has risen further, to 58. The sphere's plasmon needs ε₁ near −3.5 and a small ε₂.", "From 1.29 eV to 1.48 eV the crystal is hyperbolic: ε₁ is negative for one polarisation and positive for another, and in both larger in size than ε₂. The loss matters least at 1.42 eV, where ε is −6.4 + 4.9i across c and 12 + 9.4i along c. Its lower end is set by the positive ε₁, and just beyond it ε is 8.7 + 8.9i along c. Its upper end is set by the negative ε₁, and just beyond it ε is −4.6 + 4.7i across c."]}, "run_times": {"this_property": ["r²SCAN single point with independent-particle optics (6 atoms, 864 k-points, 78 bands, k·p interpolation between the k-points): 48 s on 4 vCPUs (AMD EPYC)."]}}